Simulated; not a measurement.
{"formula": "Y2Co2Ag", "space_group": "Cmmm", "property": "magnetic ordering temperature, exchange couplings and magnons", "method": {"name": "r²SCAN linear response, with a classical Monte Carlo", "program": "The DFT code and UppASD 6.0.2"}, "notes": ["The spins are turned slightly, with all the electrons free to relax, and the energy is mapped on E = −Σ J e·e over pairs of unit vectors, so a positive J favours parallel spins.", "The Curie–Weiss temperature is much rougher than an ordering temperature, and can have the wrong sign where couplings compete.", "A coupling's neighbours are the number of such pairs that an atom of its first site has, on average.", "The remaining notes are on the crystal's structure and ground state.", "r²SCAN puts the magnetic metals Cr, Fe and Co too low in energy beside many of their compounds, so one that has been made can seem unstable, most of all where that element is among its competing phases.", "r²SCAN can give a metal moments that are too large, or that the real one lacks, and can choose the wrong order."], "caution": "Some of these results are doubtful; see the notes after them.", "values": {"neel_temperature_K": 821, "mean_field_temperature_K": 1530, "curie_weiss_temperature_K": 1110, "model_keeps_the_order": true, "magnon_bandwidth_meV": 1350, "fastest_magnon_speed_km_per_s": 110, "slowest_magnon_speed_km_per_s": 64, "mean_spins_with_what_they_induce_μB": {"Co": 1.05}, "chief_couplings": [{"pair": "Co–Co", "distance_Å": 2.2, "neighbours": 2, "spins": "parallel", "J_meV": 151.4}, {"pair": "Co–Co", "distance_Å": 3.81, "neighbours": 2, "spins": "parallel", "J_meV": 6.6}, {"pair": "Co–Co", "distance_Å": 3.91, "neighbours": 2, "spins": "opposed", "J_meV": -3.1}, {"pair": "Co–Co", "distance_Å": 4.48, "neighbours": 4, "spins": "opposed", "J_meV": -6.8}, {"pair": "Co–Co", "distance_Å": 5.65, "neighbours": 1, "spins": "opposed", "J_meV": -14.9}, {"pair": "Co–Co", "distance_Å": 5.82, "neighbours": 2, "spins": "parallel", "J_meV": 9.3}, {"pair": "Co–Co", "distance_Å": 6.81, "neighbours": 2, "spins": "opposed", "J_meV": -8.5}]}, "structure": {"cell": {"a": 3.809, "b": 13.494, "c": 3.908}, "sites": [["Y", "4i", 0, 0.1325, 0], ["Co", "4j", 0, 0.2908, 0.5], ["Ag", "2c", 0.5, 0, 0.5]], "relaxed_in": "r²SCAN", "starting_structure": "a calculated one from the Alexandria database"}, "ground_state": {"method": "r²SCAN", "program": "dft", "energy_above_hull_meV_per_atom": 46, "magnetic_order": "antiferromagnetic"}, "notes_on_the_results": {"notes": ["In this calculation it is a metal.", "All of one atom's couplings add up to: Co +396 meV. In such a sum each counts as positive where it favours this order. The model fades them out between 12 and 24 Å, and each sum is of the faded ones, though the chief couplings are given whole. In the model, parallel spins lie 55 meV per spin above this order, with the structure held.", "In the model this order is stable against every small turn, so no spiral, canting or other order lies lower.", "Moments this small change their size as they turn, which the model leaves out, so the temperatures may be wrong by a factor of two or more.", "The magnons are from linear spin-wave theory without anisotropy. The higher magnons would be broadened by the electrons' spin flips. The model holds these small moments at a fixed size, so its magnons may be far off.", "The response is on a k-mesh of 588 points, with a smearing of 0.1 eV.", "A metal's distant couplings converge slowly. In our test on 142 metals of up to 16 atoms, by the force theorem, a k-mesh 1.5 times as fine, with the couplings faded out by 36 Å, changed the mean-field temperature by a median 1%. It changed those stiffnesses and magnon speeds that we would give as values by a median 3%, and one in ten by over 14%, and it reversed the order's stability against small turns in 9 of the metals."]}, "run_times": {"this_property": ["r²SCAN single point (10 atoms, 80 k-points, spin-polarised, light settings): 17 s on 4 vCPUs (AMD EPYC).", "r²SCAN single point with exchange couplings (10 atoms, 588 k-points, spin-polarised): 10 min on 16 vCPUs (Intel Xeon).", "UppASD, classical Heisenberg Monte Carlo temperature scan with the model's ground state and spin waves (4 spins and 2,312 couplings per cell, supercells of some thousands of spins): 4.6 min on 4 vCPUs (AMD EPYC).", "Together these used 3.0 vCPU-hours."]}}